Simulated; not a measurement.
{"formula": "HgRhF6", "space_group": "R-3", "property": "orbital make-up of the electronic states", "method": {"name": "r²SCAN, with Löwdin's projections of the states", "program": "our DFT code", "known_error": "In our tests on 61 crystals, our DFT code and VASP agreed within 0.05 eV on a centre and 1 point on a share nine times in ten, but another choice of orbitals often changes a share by 10 to 60% of itself, and typically moves a centre by 0.1 eV, or by 0.3 for an early metal's d and 0.7 for a metal's p."}, "notes": ["Our DFT code projects the states on free atoms' orbitals, made orthogonal by Löwdin's method, and our own script averages over energy, so counts and shares are approximate.", "A shell's centre is the mean energy of the middle 80% of its filled states, over all its element's atoms, and its marks are the means around their 10% and 90% points. Its count includes its share of the bonds, so a formally empty shell has one too.", "What a shell has below the lowest energy that is counted, as in the 2s bands of N, O and F, is left out, so its count can be short.", "Energies are from the valence-band top, and states are counted down to −12 eV, or −17 for Hg 5d. A shell may have gaps between its marks, so its centre is a mean and needn't be a level. Weight in a distant band can pull a mark far out, and the centre too.", "The shares of the highest filled and the lowest empty state are means over any states that are degenerate with them. Those within 0.3 eV can differ, since a flatter band nearby can outweigh that state.", "The rest of the states lies in shells that aren't named, such as most elements' outer s, or in no orbital, as between the atoms. Most metals' empty p shells aren't projected on, so their neighbours' counts and shares take in part of that weight.", "These states are calculated without spin–orbit coupling, which would split Hg 5d.", "The remaining notes are on the crystal's structure and ground state.", "The ground state's two gaps alone don't show whether spin–orbit coupling has inverted the bands.", "The magnetic orders were compared without spin–orbit coupling, which is strong on Rh, and can change which is lowest.", "r²SCAN can choose the wrong magnetic order, or give one to a crystal that really has none."], "caution": "The crystal's structure or ground state is in some doubt; see the notes after the results.", "values": {"filled_shells": {"Hg 5d": {"electrons_per_atom": 9.9, "centre_eV": -4.69, "lower_mark_eV": -6.3, "upper_mark_eV": -2.3}, "Rh 4d": {"electrons_per_atom": 6.6, "centre_eV": -3.31, "lower_mark_eV": -6.7, "upper_mark_eV": -0.1}, "F 2p": {"electrons_per_atom": 5.6, "centre_eV": -3.83, "lower_mark_eV": -6.2, "upper_mark_eV": -1.8}}, "shares_within_0.3_eV_of_the_valence_band_top_percent": {"Rh 4d": 58, "F 2p": 37, "Hg 5d": 2, "the rest": 2}, "shares_within_0.3_eV_of_the_conduction_band_bottom_percent": {"Rh 4d": 67, "F 2p": 31, "the rest": 2}, "shares_of_the_highest_filled_state_percent": {"Rh 4d": 56, "F 2p": 39, "Hg 5d": 3, "the rest": 1}, "shares_of_the_lowest_empty_state_percent": {"Rh 4d": 68, "F 2p": 29, "the rest": 3}}, "structure": {"cell": {"a": 5.146, "c": 14.646}, "sites": [["Hg", "3a", 0, 0, 0], ["Rh", "3b", 0, 0, 0.5], ["F", "18f", 0.0202, 0.3784, 0.0899]], "relaxed_in": "r²SCAN", "starting_structure": "a calculated one from the Materials Project"}, "ground_state": {"method": "r²SCAN", "program": "our DFT code", "energy_above_hull_meV_per_atom": 0, "magnetic_order": "antiferromagnetic", "kind_of_order_is_decided_in_this_method": false}, "notes_on_the_results": {"notes": ["The remaining notes are on the crystal's structure and ground state.", "The magnetic order is undecided, since the lowest states are too close to rank with confidence.", "The gap depends on the order: in r²SCAN and on the same k-points, another state, with a net moment of 1.0 μB per formula unit, has a gap that is 0.10 eV narrower.", "Without a U, the gap in r²SCAN of a compound with moments on an open d shell can be several times too narrow."]}, "run_times": {"this_property": ["Our DFT code, r²SCAN single point with density of states (16 atoms, 168 k-points, 1,008-point k-mesh for the density of states, spin-polarised): 60 s on 16 vCPUs (AMD EPYC)."]}}